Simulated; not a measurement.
{"kind": "the pinning of a ferroelectric domain wall by a point defect", "material": "PbTiO₃", "phase": "the tetragonal perovskite (P4mm), whose non-polar parent is cubic", "condition": "a bulk crystal with a and b held at SrTiO₃'s measured lattice constant (doi:10.1007/s002690000103) and c relaxed, as in an epitaxial film", "wall": "180° wall on (100)", "defect": "Zr in place of Ti, neutral", "site": "at (0.5, 0.5, 0.5) of the non-polar parent's cell", "method": "Plane-wave PAW DFT at 0 K, with no applied field and no zero-point energy, in our DFT code, whose builds are named with the runs below. The main method is r²SCAN+rVV10, on whose forces the structures were relaxed. The periodic cell has 405 sites and two walls, and is 35 Å long. Its vectors are held at the clean cell's, midway through a step. The defect repeats every 11.7 Å along the wall, one to 145 Å², and every energy is for that area. One wall was put at 4 places, 3.9 Å apart. At each, the defect began on its own site, wherever the switching had carried that, and its diffusion wasn't searched. Deep in a domain the defect lies 9.7 Å or more from either wall. Each time DFT relaxed it, the learned potential PET-MAD then relaxed 11 shaken copies, and DFT tried the lowest other forms that it found, and those from the wall's other places, if any. A wall's stated distance leaves out any slide or lean of under a fifth of a step. At its lowest place, the host's moves and any empty site count from a clean cell whose wall lies only about there, which can shift them by 0.1 Å or more. A climbing elastic band joins each place to the next. It began on the clean wall's path, and on another too where PET-MAD found a lower one from other orders of the moving rows. The wall was held flat, so that all the rows of atoms in one plane reverse together, and PET-MAD proposed the band's steps. A wall that moves row by row meets lower barriers. The values in r²SCAN, PBEsol, LDA and HSE06 are single points on the main method's structures, which tend to agree better than separate relaxations would. In one test such points' barriers in the LDA and HSE06 changed by 15 mJ/m² with the cell's length, or about a fifth of a typical 180° wall's. Our DFT code's energies are on a shifted 2×2×1 k-mesh, at a cutoff of 540 eV (510 in HSE06). Its search for lower electronic states was on for each of those points, which were closed shells, without spin.", "numerical_checks": "For 55 cases in AlN, GaN and ZnO, a cell of 1.5 or 2 times the area, with longer columns, changed 54 bindings by 0.012 eV on average (7% of their mean size, and 0.15 eV at most, though some under 0.04 eV rose by half or more), and one by 0.22 eV, or 46% (GaN's N vacancy with a charge of +3, which took another form in the wider cell). But the barrier through the defect, less the clean wall's, fell in 46 of the 47 that have one, on average by about 100% of its mean size, and in nine enough to change its sign. For three defects in PbTiO₃, at 2.25 times the area, those two changes were 27% and 87%. For six at HfO₂'s Pbca wall, at twice the area, they were 7% and 104%, and for a charged vacancy the second changed sign. At another of HfO₂'s (010) walls three bindings fell by 8 to 38%, most for a charged vacancy that had held the wall partway through a step. So barriers, and such bindings, hold only for the cell that is named. Other walls of fluorites, and the niobates, hadn't been compared so. In 16 cases VASP's bindings on the same structures differed by 4% on average. Three times as many shaken copies changed none of 15 defects in AlN, HfO₂ and PbTiO₃ by over 1 meV, but shakes can miss a lower form altogether. Only fluorites can have had such starts, and the method says if they did. ", "series": ["The 180° wall on (100), in PbTiO₃, a bulk crystal with a and b held at SrTiO₃'s measured lattice constant (doi:10.1007/s002690000103) and c relaxed, as in an epitaxial film, with Zr in place of Ti, neutral, at (0.5, 0.5, 0.5) of the non-polar parent's cell, changing the cell's width", "The 180° wall on (100), in PbTiO₃, a bulk crystal with a and b held at SrTiO₃'s measured lattice constant (doi:10.1007/s002690000103) and c relaxed, as in an epitaxial film, with a defect at (0.5, 0.5, 0.5) of the non-polar parent's cell, in a supercell of 405 sites, changing the defect"], "lab_check": "No measured barrier or binding energy was found, nor any directly measured wall energy, so those are unchecked. The check on walls' widths was missed. In the main method PbTiO₃'s 90° wall has a width 2ξ of 3.5 Å, against 10 to 15 Å imaged at room temperature (65 to 77% less), and its energy of 70 mJ/m² is 40% above an estimate from those images (both as quoted in arXiv:cond-mat/0109257). Its 180° wall on SrTiO₃'s lattice goes from −90% to +90% in 1.4 cells, against 2 to 3 (arXiv:2209.01912). BaTiO₃'s 90° wall couldn't be compared, since its unstrained tetragonal phase is unstable at 0 K. PbTiO₃'s c/a is 1.086 in the main method and 1.167 in plain r²SCAN, against 1.064 at room temperature (2 and 10% more; doi:10.1107/S2052520616005114). Fe paired with an oxygen vacancy pins walls more than Nb does, as the hardening of PZT suggests (PMC5458888).", "frame": "The wall lies in the xy plane, with the domain A above it and B below, and a step moves it upwards, so that B grows. From the non-polar parent, A's cations are shifted against its anions towards +x, and B's towards −x, and at a 90° wall both towards +z as well. A row is a line of atoms along x.", "meanings": "The binding energy is how far the lowest of the wall's places lies below the defect deep in the domain that it prefers. It's about zero or negative for a defect that repels the wall. The highest climb is the largest rise from any place to a later one as the wall passes, where steps beyond those calculated are taken to have the clean barrier.", "binding_energy_eV": {"r²SCAN+rVV10": 0.082, "r²SCAN": 0.085, "PBEsol": 0.073, "LDA": 0.091, "HSE06": 0.104}, "energy_deep_in_B_less_that_deep_in_A_eV": {"r²SCAN+rVV10": 0.0, "r²SCAN": 0.0, "PBEsol": 0.0, "LDA": -0.001, "HSE06": -0.002}, "clean_wall's_barrier_eV": {"r²SCAN+rVV10": 0.753, "r²SCAN": 0.783, "PBEsol": 0.756, "LDA": 0.849, "HSE06": 0.934}, "barrier_of_the_step_through_the_defect_upwards_and_downwards_eV": {"r²SCAN+rVV10": [0.612, 0.613], "r²SCAN": [0.638, 0.638], "PBEsol": [0.617, 0.616], "LDA": [0.69, 0.69], "HSE06": [0.759, 0.759]}, "highest_climb_to_pass_the_defect_upwards_and_downwards_eV": {"r²SCAN+rVV10": [0.835, 0.835], "r²SCAN": [0.868, 0.868], "PBEsol": [0.829, 0.828], "LDA": [0.94, 0.94], "HSE06": [1.038, 1.04]}, "agreement": "The methods agree on the sign of the defect's binding energy to the wall, and span 30% of the largest value. The methods agree on the sign of the barrier of the step through the defect, as the mean of its two directions, less the clean wall's, and span 21% of the largest value. The methods agree on the sign of the highest climb to pass the defect, in the harder direction, less the clean wall's barrier, and span 31% of the largest value.", "as_the_wall_passes": {"states": ["defect deep in A", "wall 5.9 Å below the defect", "top of band 1", "wall 1.9 Å below the defect", "top of band 2", "wall 2.0 Å above the defect", "top of band 3", "wall 5.9 Å above the defect", "defect deep in B"], "energies_eV": {"r²SCAN+rVV10": [0.0, 0.0, 0.693, -0.082, 0.53, -0.082, 0.693, 0.001, 0.0], "r²SCAN": [0.0, 0.0, 0.718, -0.085, 0.553, -0.085, 0.718, 0.0, 0.0], "PBEsol": [0.0, 0.0, 0.692, -0.073, 0.544, -0.072, 0.693, 0.001, 0.0], "LDA": [0.0, -0.002, 0.75, -0.091, 0.599, -0.091, 0.751, -0.001, -0.001], "HSE06": [0.0, -0.002, 0.836, -0.106, 0.653, -0.105, 0.836, -0.001, -0.002]}}, "in_r²SCAN+rVV10": {"clean_wall_energy_mJ_per_m2": 177, "single_domain": {"lattice_Å": {"a": 3.905, "c": 4.133}, "tensile_stress_GPa": {"a": 1.4, "c": 0.0}, "change_of_polarisation_as_the_wall_passes_by_Berry_phases_µC_per_cm2": 180.6}, "deep_in_A": {"Zr in place of Ti": {"distances_to_the_nearest_counter_ions_Å": [1.96, 2.07, 2.07, 2.07, 2.08, 2.33], "Bader_charge": 2.63}, "furthest_move_of_a_host_atom": "O, by 0.16 Å"}, "deep_in_B": {"Zr in place of Ti": {"distances_to_the_nearest_counter_ions_Å": [1.96, 2.07, 2.07, 2.07, 2.08, 2.33], "Bader_charge": 2.63}, "furthest_move_of_a_host_atom": "O, by 0.16 Å"}, "at_the_lowest_of_the_wall's_places": {"Zr in place of Ti": {"distances_to_the_nearest_counter_ions_Å": [2.02, 2.04, 2.05, 2.08, 2.09, 2.26], "Bader_charge": 2.65}, "furthest_move_of_a_host_atom": "Pb, by 0.22 Å"}}, "from_the_last_filled_level_to_the_first_empty_one_on_the_k-mesh_deep_in_A_deep_in_B_and_at_the_lowest_place_eV": {"r²SCAN+rVV10": [2.44, 2.44, 2.44], "HSE06": [3.33, 3.33, 3.33], "with_the_walls_and_no_defect": {"r²SCAN+rVV10": 2.45, "HSE06": 3.34}}, "structure_in_r²SCAN+rVV10": {"about": "The atoms within 3.9 Å of the defect at the lowest of the wall's places, in Å from it.", "atoms": ["Zr 0.000 0.000 0.000", "O -2.022 -0.088 0.035", "O 0.226 2.024 -0.046", "O 0.000 -0.100 2.047", "O 0.262 -0.042 -2.064", "O 0.215 -2.078 -0.054", "O 2.263 -0.039 0.026", "Pb -2.041 -1.763 1.991", "Pb 1.837 -2.019 -2.029", "Pb 1.842 2.025 -2.024", "Pb -1.960 2.138 2.027", "Pb 2.329 -1.850 2.041", "Pb -2.344 -1.951 -1.958", "Pb -2.335 1.976 -1.984", "Pb 2.267 2.154 1.978"]}, "run_times": ["r²SCAN+rVV10 relaxation of the unit cell in our DFT code, with starts or steps proposed by the learned potential PET-MAD, and its Berry phases, 2 runs (5 atoms): 31 to 37 s each on 8 vCPUs (AMD EPYC).", "r²SCAN+rVV10 relaxations and elastic bands of a clean wall in our DFT code, with starts or steps proposed by the learned potential PET-MAD (45 atoms): 1,074 s on 8 vCPUs (AMD EPYC).", "r²SCAN+rVV10 single points in our DFT code, with a search for lower electronic states (45 atoms): 263 s on 8 vCPUs (AMD EPYC).", "r²SCAN+rVV10 relaxations and elastic bands of the clean wall in the defect's cell, in our DFT code, with starts or steps proposed by the learned potential PET-MAD (405 atoms): 10,430 s on 60 vCPUs (Intel Xeon).", "r²SCAN+rVV10 relaxations of the defect with the wall at one place, in our DFT code, with starts or steps proposed by the learned potential PET-MAD, 6 runs (405 atoms): 499 to 1,061 s each on 32 vCPUs (AMD EPYC, Intel Xeon).", "r²SCAN+rVV10 relaxations in our DFT code, where the defect's forms at the wall's places differed, from each other's: 7 s on 32 vCPUs (Intel Xeon).", "r²SCAN+rVV10 elastic bands of one step of the wall, in our DFT code, with starts or steps proposed by the learned potential PET-MAD, 3 runs (405 atoms): 3,190 to 3,576 s each on 32 vCPUs (AMD EPYC).", "r²SCAN+rVV10 single points in our DFT code, with a search for lower electronic states, 2 runs (405 atoms): 2,430 to 4,956 s each on 32 vCPUs (AMD EPYC).", "r²SCAN single points in our DFT code, with a search for lower electronic states, 2 runs (405 atoms): 2,519 to 4,723 s each on 32 vCPUs (AMD EPYC).", "PBEsol single points in our DFT code, with a search for lower electronic states, 2 runs (405 atoms): 836 to 1,052 s each on 32 vCPUs (AMD EPYC).", "LDA single points in our DFT code, with a search for lower electronic states, 2 runs (405 atoms): 581 to 1,189 s each on 32 vCPUs (AMD EPYC).", "HSE06 single points in our DFT code, with a search for lower electronic states, 2 runs (405 atoms): 487 to 861 s each on one H200."]}